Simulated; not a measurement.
{"fragment": "cyclo[CH(SiH)CHCHCHCH]", "formula": "SiC5H6", "face": "C54-TiSi₂(111)", "about": "Part of a network of reactions for the thermal atomic layer deposition of TiSi2 on itself. The slab was cut from the crystal at rev-vdW-DF2's lattice (a = 4.805, b = 8.267, c = 8.541 Å), and is 6.9 Å thick, with its lowest 42% of atoms held and Si outermost. In rev-vdW-DF2 it had the lowest surface energy of 26 endings of 9 low-index faces that aren't polar, each in its smallest cell, at chemical potentials midway between those of the film's equilibria with its two neighbouring solids. In rev-vdW-DF2's tests of this slab with Cl, CO and an adatom, a finer k-mesh than the energies' moved an energy of adsorption by up to 0.01 eV (1.1%), a wider cell (where the site was the same) by 0.006 eV (0.5%), and more held layers by 0.04 eV (3.5%), where the percentages are of those energies' mean size. The film is taken to be this form of the crystal, though it may grow in another, or be amorphous.", "method": "Plane-wave PAW DFT. rev-vdW-DF2 made the structures and vibrations, from starts that learned potentials proposed, and r²SCAN+rVV10, optB88-vdW and RPBE are single points on those structures. optB88-vdW is close kin to rev-vdW-DF2, so their agreement shows little, and RPBE has no dispersion, so it binds large fragments too weakly. A star marks what is adsorbed. Each fragment is alone in its cell on a clean face, where a film that grows is crowded and rough. Energies are electronic, with no zero-point energy unless they say so. The slab is Ti24Si48, with its lowest 30 atoms held, in a cell of 1.36 nm² by 25 Å, with a dipole correction. Its k-mesh is 2×2 shifted for structures and 3×3 for energies, which are extrapolated from a Gaussian smearing of 0.2 eV. Each energy had a search for lower electronic states. rev-vdW-DF2's also tested for a magnet, and the other methods have spin only where it found one. Free molecules and solids were relaxed in rev-vdW-DF2 too, in cells and meshes of their own, and each method has one cutoff for them and the slab. Atoms count as bonded within 1.22 times the sum of their covalent radii plus 0.1 Å, and hollows of different stacking aren't told apart. Wavenumbers are with the slab held still, so by the reduced mass the stretch of a bond to one of its atoms is too low, by up to about half where that atom is much the lighter.", "search": "The learned potential PET-MAD relaxed 112 starts, which were made by docking it at random sites. It then tried 96 changes to the lowest. Another learned potential relaxed 144 more starts. DFT relaxed 5 of the proposed structures.", "known_errors": ["Against 9 binding energies of H, O and small molecules on Ru, Rh and Ir, derived from measurements, the mean absolute error was 0.33 eV (29% of the mean size) in rev-vdW-DF2, 0.49 (43%) in r²SCAN+rVV10, 0.33 (29%) in optB88-vdW and 0.29 (25%) in RPBE. In rev-vdW-DF2, all of them were too strong. RPBE's error is mostly that of NH₃ and two alkanes, which it binds too weakly or not at all. In rev-vdW-DF2, 7 differences between them of over 0.2 eV (0.61 on average) were 25% off, and 100% had the right sign. So rev-vdW-DF2 missed our pass mark (0.2 eV and 25%, with differences under 50% off and 85% right in sign). Trends between faces are barely tested. No measured case had a halogen, a precursor or a large ligand, or was on Mo or a compound.", "A random 75 early fragments were searched again, about three times as hard and from another seed. In rev-vdW-DF2 that found a state over 0.1 eV lower (3% of a mean formation energy) in 6 of them, by at most 0.8 eV. The larger ones among them had had about 50 to 65 starts on PET-MAD, where later ones have 112."], "first_starts_that_became_something_else_on_PET-MAD": {"[CH]1[CH][CH]2[SiH][CH]2[CH]1*": 15, "(Cp)* + SiH*": 3, "cyclo[CCH(SiH)CHCHCH]* + H*": 1, "cyclo[CH(Si)CHCHCHCH]* + H*": 1}, "formation_energy_eV": {"reaction": "SiH4(g) + 5 CH4(g) → cyclo[CH(SiH)CHCHCHCH]* + 9 H2(g)", "rev-vdW-DF2": 5.24, "r²SCAN+rVV10": 6.04, "optB88-vdW": 5.27, "RPBE": 6.76, "range": "1.52 eV, 26% of their mean size (0.80 eV without RPBE)", "signs": "agree"}, "in_rev-vdW-DF2": {"bonded": "Si to 2 Si and 1 Ti", "bonds_to_the_slab_Å": {"Si1–Si(s)": [2.48, 2.7], "Si1–Ti(s)": [2.51]}, "own_bonds_Å": {"Si1–H2": 1.51, "Si1–C3": 1.99, "C3–C5": 1.48, "C5–C7": 1.38, "C7–C9": 1.44, "C3–C11": 1.46, "C9–C11": 1.37}, "bader_charge_e": -0.09, "bader_charges_e": {"Si1": 1.1, "C3": -0.53, "C5": -0.1, "C7": -0.06, "C9": -0.05, "C11": -0.04}, "work_function_eV": {"clean": 4.68, "with_it": 4.33}, "d_band_centre_of_the_bonded_atoms_when_clean_eV": 1.13, "largest_move_of_a_slab_atom_Å": 0.1, "wavenumbers_cm-1": "28 52 58 104 126 181 201 264 404 493 569 638 704 736 759 812 816 873 880 908 953 991 1031 1068 1101 1224 1288 1375 1407 1499 2063 3027 3106 3116 3129 3134", "poses_and_their_eV_above_it_on_the_structures_mesh": [["Si to 2 Si and 1 Ti", 0.0], ["Si to 2 Si and 1 Ti", 0.04], ["Si to 1 Si and 1 Ti; C to 1 Si (×2)", 0.25], ["Si to 3 Si and 2 Ti; H to 1 Ti; C to 1 Si (×2)", 0.48]], "structure_Å": "Si1 0.00 0.00 1.34; H2 0.40 -1.34 1.91; C3 -0.33 0.97 3.04; H4 -0.70 0.18 3.70; C5 1.07 1.43 3.15; H6 1.92 0.79 3.36; C7 1.09 2.79 2.94; H8 1.98 3.42 2.93; C9 -0.27 3.26 2.78; H10 -0.55 4.30 2.60; C11 -1.12 2.19 2.86; H12 -2.21 2.21 2.76; Ti(s) -0.20 0.88 -1.00; Si(s) 1.71 -0.66 -0.64; Si(s) -1.89 -0.89 0.02"}, "run_times": ["a search for a fragment's poses with the learned potential PET-MAD (84 atoms): 653 s on 16 vCPUs (AMD EPYC).", "relaxations with a learned potential, and not DFT (84 atoms): 21 s on one shared H100.", "rev-vdW-DF2 relaxation of a slab, 6 runs (72 to 84 atoms): 25 to 657 s each on 16 vCPUs (AMD EPYC, Intel Xeon).", "rev-vdW-DF2 single point on a slab, with a search for lower electronic states, 3 runs (72 to 84 atoms): 14 to 272 s each on 16 vCPUs (AMD EPYC).", "r²SCAN+rVV10 single point on a slab, with a search for lower electronic states, 2 runs (72 to 84 atoms): 85 to 196 s each on 16 vCPUs (AMD EPYC).", "optB88-vdW single point on a slab, with a search for lower electronic states, 2 runs (72 to 84 atoms): 27 to 76 s each on 16 vCPUs (AMD EPYC).", "RPBE single point on a slab, with a search for lower electronic states, 2 runs (72 to 84 atoms): 19 to 91 s each on 16 vCPUs (AMD EPYC, Intel Xeon).", "rev-vdW-DF2 force constants of an adsorbate by finite differences in the DFT code, 2 runs (84 atoms): 574 to 681 s each on 16 vCPUs (AMD EPYC)."]}